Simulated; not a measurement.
{"formula": "Sc6ZrAl", "space_group": "Cmmm", "property": "orbital make-up of the electronic states", "method": {"name": "r²SCAN, with Löwdin's projections of the states", "program": "our DFT code", "known_error": "In our tests on 61 crystals, our DFT code and VASP agreed within 0.05 eV on a centre and 1 point on a share nine times in ten, but another choice of orbitals often changes a share by 10 to 60% of itself, and typically moves a centre by 0.1 eV, or by 0.3 for an early metal's d and 0.7 for a metal's p."}, "notes": ["Our DFT code projects the states on free atoms' orbitals, made orthogonal by Löwdin's method, and our own script averages over energy, so counts and shares are approximate.", "A shell's centre is the mean energy of the middle 80% of its filled states, over all its element's atoms, and its marks are the means around their 10% and 90% points. Its count includes its share of the bonds, so a formally empty shell has one too.", "Energies are from the Fermi level, and states are counted down to −17 eV. A shell may have gaps between its marks, so its centre is a mean and needn't be a level. Weight in a distant band can pull a mark far out, and the centre too.", "Densities of states are of both spins, and are converged to about 5%, except beside narrow peaks and in dips. Those at the Fermi level are averaged over about 0.1 eV, so beside a steep edge they take in its tail.", "The rest of the states lies in shells that aren't named, such as most elements' outer s, or in no orbital, as between the atoms. Most metals' empty p shells aren't projected on, so their neighbours' counts and shares take in part of that weight.", "The d shell of Sc is wide enough to take in part of the neighbours' states, so its weight in the filled states and at the Fermi level can be too high."], "caution": "The crystal's structure or ground state is in some doubt; see the notes after the results.", "values": {"filled_shells": {"Sc 3d": {"electrons_per_atom": 1.8, "centre_eV": -0.96, "lower_mark_eV": -2.4, "upper_mark_eV": -0.2}, "Zr 4d": {"electrons_per_atom": 3.3, "centre_eV": -0.95, "lower_mark_eV": -2.1, "upper_mark_eV": -0.2}, "Al 3p": {"electrons_per_atom": 2.8, "centre_eV": -1.79, "lower_mark_eV": -3.4, "upper_mark_eV": -0.5}}, "states_at_the_fermi_level_per_eV_per_atom": 1.0, "mean_states_per_eV_per_atom_in_ranges_from_the_fermi_level": {"−1.5 to 0 eV": 1.14, "−0.3 to 0 eV": 1.28, "0 to 0.3 eV": 0.92, "0 to 1.5 eV": 1.33}, "shares_at_the_fermi_level_percent": {"Sc 3d": 66, "Zr 4d": 11, "Al 3p": 4, "the rest": 18}, "states_at_the_fermi_level_per_eV_per_atom_of_its_element": {"Sc 3d": 0.88, "Zr 4d": 0.91, "Al 3p": 0.33}}, "structure": {"cell": {"a": 7.992, "b": 9.833, "c": 4.743}, "sites": [["Sc", "4e", 0.25, 0.25, 0], ["Sc", "4h", 0.2785, 0, 0.5], ["Sc", "4j", 0, 0.2232, 0.5], ["Zr", "2a", 0, 0, 0], ["Al", "2b", 0.5, 0, 0]], "relaxed_in": "r²SCAN", "starting_structure": "a calculated one from the Alexandria database"}, "ground_state": {"method": "r²SCAN", "program": "our DFT code", "energy_above_hull_meV_per_atom": 102, "magnetic_order": "antiferromagnetic"}, "notes_on_the_results": {"notes": ["Within 1.5 eV of the Fermi level the density of states, per eV and atom and averaged over about 0.1 eV, is highest (1.92) at +1.15 eV. Within 1.5 eV of the Fermi level it is lowest (0.77) at +0.10 eV.", "The remaining notes are on the crystal's structure and ground state.", "DFT often gives a metal weak moments that the real one lacks, so this one's may not be real."]}, "run_times": {"this_property": ["Our DFT code, r²SCAN single point with density of states, 2 runs (8 atoms, 288 k-points, 1,694-point k-mesh for the density of states, spin-polarised): 70 s to 1.9 min each on 16 vCPUs (AMD EPYC)."]}}